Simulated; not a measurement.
{"title": "Diffusion of Cu through Ta, as an interstitial", "series": ["Cu in elemental metals, between the sites", "Guests in Ta, between the sites"], "method": "Plane-wave PAW DFT in our DFT code, in a neutral periodic cell of the ideal crystal, of fixed size, at 0 K, with no zero-point energy or spin–orbit coupling. The learned potential PET-OMat-S 1.0 proposed starting structures, and gives none of the values. r²SCAN relaxed them with quicker settings: a 2×2×2 k-mesh, a smearing of 0.2 eV, coarser grids, larger cores for a host's late metals, and plane waves that fade out around 390 eV. r²SCAN's energies are single points at those structures, on a 5×5×5 mesh (interpolated from a coarser one) with that cutoff at 450 eV and a search for lower electronic and magnetic states, and are extrapolated from a smearing of 0.1 eV to none. PBEsol, RPBE and optB86b-vdW gave single points on the coarse mesh, with spin only where r²SCAN has moments and with those structures stretched to each one's own lattice, and take r²SCAN's correction for the mesh. Tantalum has 13 valence electrons.", "search": "The potential found 4 forms and tried 18 paths between them. r²SCAN then made 14 relaxations, screened the saddles that could matter by single points, and made 12 climbing-image elastic bands, from bent starts. No saddle's vibrations were calculated. The search lets the guest push out a host atom that stays near, but adds no other defect to the ideal crystal. This is diffusion through the perfect lattice, while in a real film grain boundaries are often much faster.", "definitions": "The migration barrier is the highest saddle of the lowest path found on which the guest can travel without end, over the defect's lowest form. The highest saddle over the guest's own element is the solution energy plus the barrier. The guest comes from face-centred cubic Cu. A relaxation volume is by how much the defect would swell a free crystal, and directions are on the conventional cell's three axes.", "known_errors": "Against measurements, the main method's activation energies, by the lower of both routes, were 24% off on average (0.28 eV, and at worst 56% too low, for Ni in Zr) for 5 fast diffusers in Ti and Zr. Differences between guests in one host were off by 0.26 eV, which is 26% of their mean size, and 6 of the 6 over 0.3 eV had the right sign. That misses our mark for the values. The barrier wasn't checked apart from the other terms. In tests, a final mesh 1.6 times as dense moved 9 barriers by 0.01 eV on average (0.4% of their size, and 0.03 eV at most), and 21 vacancies' formation energies by 0.03 eV on average (1.4% of their size, and 0.13 eV at most). Cells of twice the size moved 14 barriers by 0.09 eV on average (3.0% of their size, and 0.39 eV at most), and 12 vacancies' formation energies by 0.07 eV on average (2.3% of their size, and 0.29 eV at most). VASP in our DFT code's place moved 7 barriers by 0.01 eV on average (0.3% of their size, and 0.02 eV at most), and 4 vacancies' formation energies by 0.01 eV on average (0.3% of their size, and 0.02 eV at most). The search can miss a lower path or form. Of 53 routes that a test searched again, twice as hard and with other potentials, 4 ended with a saddle or a resting form over 0.1 eV lower, and 2 with one that much higher, by up to 23% of the barrier. ", "host": {"name": "Ta", "structure": "body-centred cubic", "space_group": "Im-3m (229)", "r²SCAN lattice constants, Å": [3.305, 3.305, 3.305], "r²SCAN bulk modulus, GPa": 201, "supercell": "108 sites, at least 14.02 Å from their images"}, "values": {"migration barrier, eV": {"r²SCAN": 0.03, "PBEsol": 0.03, "RPBE": 0.03, "optB86b-vdW": 0.03}, "solution energy, eV": {"r²SCAN": 3.43, "PBEsol": 3.78, "RPBE": 3.49, "optB86b-vdW": 3.71}, "highest saddle over the guest's own element, eV": {"r²SCAN": 3.46, "PBEsol": 3.81, "RPBE": 3.52, "optB86b-vdW": 3.73}, "highest saddle over the guest on a host's site, eV": {"r²SCAN": 2.79, "PBEsol": 3.09, "RPBE": 2.9, "optB86b-vdW": 3.03}, "directions": "That barrier is for travel in all three dimensions.", "agreement": "r²SCAN, PBEsol, RPBE and optB86b-vdW put the migration barrier from 0.03 to 0.03 eV."}, "rates": {"about": "Each is log₁₀ of a rate in s⁻¹, as ν exp(−E/kT) with that functional's energy. ν is 2 THz, the frequency in a sine-shaped well of the limiting hop's r²SCAN height, length and mass. That leaves out the entropy and the number of equivalent hops, which can add two or more decades, and an error of 0.1 eV is 0.75 decades at 400 °C. Where the barrier is under a few kT, this law doesn't hold.", "one interstitial's passages over the highest saddle": {"100 °C": {"r²SCAN": 11.9, "PBEsol": 11.9, "RPBE": 11.9, "optB86b-vdW": 11.9}, "400 °C": {"r²SCAN": 12.1, "PBEsol": 12.1, "RPBE": 12.1, "optB86b-vdW": 12.1}, "800 °C": {"r²SCAN": 12.2, "PBEsol": 12.2, "RPBE": 12.2, "optB86b-vdW": 12.2}}}, "the lowest form, in r²SCAN": {"form": "The guest lies off the sites, 1.33 Å from the nearest. Empty or shared site: Ta (1.3 Å from the guest). An atom of Ta lies off the sites, 2.25 Å from the guest.", "guest's nearest atoms' distances, Å": {"Ta": [2.25, 2.36, 2.37, 2.63, 2.63]}, "guest's Bader charge, e": -1.14, "guest's Bader volume, Å³": 15.1, "guest's moment, μB": 0.0, "relaxation volume, Å³": 18.7, "atoms around the guest (x y z from it, Å)": "Ta -0.01 -1.59 1.59; Ta 1.98 0.91 -0.91; Ta -1.99 0.91 -0.90; Ta -0.01 -0.92 -2.46; Ta -0.01 2.47 0.92; Ta 1.61 0.69 2.57; Ta 1.61 -2.57 -0.69; Ta -1.62 0.69 2.57; Ta -1.62 -2.57 -0.69; Ta -0.01 2.38 -2.38"}, "the highest saddle, in r²SCAN": {"on a hop in which": "the guest moves 0.99 Å", "guest's nearest atoms' distances, Å": {"Ta": [2.27, 2.28, 2.51, 2.52, 2.79, 2.79]}, "guest's Bader charge, e": -1.16, "guest's Bader volume, Å³": 15.1, "guest's moment, μB": 0.0, "relaxation volume, Å³": 18.7, "atoms around the guest (x y z from it, Å)": "Ta -0.75 -1.25 1.74; Ta 1.72 1.24 -0.82; Ta -2.28 0.89 -0.55; Ta -0.47 -0.84 -2.33; Ta -0.45 2.51 1.13; Ta 1.18 -2.48 -0.50; Ta 1.17 0.82 2.79; Ta 2.82 -0.79 1.12; Ta -2.09 -2.44 -0.50; Ta -0.46 2.48 -2.16"}, "path": {"about": "Energies here are r²SCAN's with the quicker settings, over form A, which is the lowest with the final ones. These hops can be repeated without end, and each round advances the guest by 1.65 Å along [1 0 0] on average.", "forms": {"A": {"energy, eV": 0.0, "form": "The guest lies off the sites, 1.33 Å from the nearest. Empty or shared site: Ta (1.3 Å from the guest). An atom of Ta lies off the sites, 2.25 Å from the guest."}, "B": {"energy, eV": 0.03, "form": "The guest lies off the sites, 1.52 Å from the nearest. Empty or shared sites: Ta (1.5 Å from the guest), Ta (1.5 Å from the guest). An atom of Ta lies off the sites, 2.27 Å from the guest. An atom of Ta lies off the sites, 2.27 Å from the guest."}}, "hops": [{"from": "A", "to": "B", "in which": "the guest moves 0.99 Å", "top, eV": 0.05}, {"from": "B", "to": "A", "in which": "the guest moves 0.99 Å", "top, eV": 0.05}]}, "run_times": ["r²SCAN relaxation of the perfect supercell, in our DFT code (108 atoms): 93 s on 16 vCPUs (AMD EPYC).", "r²SCAN single points at the full cutoff, on the fine mesh with a search for lower electronic states, and on the coarse mesh, in our DFT code, 4 runs (108 to 109 atoms): 744 to 1,035 s each on 16 vCPUs (AMD EPYC).", "single points in PBEsol, RPBE, optB86b-vdW, in our DFT code, 2 runs (108 to 109 atoms): 172 to 606 s each on 8 vCPUs (AMD EPYC).", "relaxations of a reference crystal or molecule in each functional, in our DFT code, 4 runs (1 atoms): 5 to 11 s each on 8 vCPUs (AMD EPYC).", "a search for forms and paths with the learned potential PET-OMat-S 1.0, which only proposes structures (109 atoms): 267 s on 8 vCPUs (AMD EPYC).", "a stretch of the search for the lowest path, which is many r²SCAN relaxations and elastic bands, in our DFT code, 2 runs (109 atoms): 2,658 to 5,585 s each on 16 vCPUs (AMD EPYC)."]}